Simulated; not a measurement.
{"formula": "FeNi3", "space_group": "I4/mmm", "property": "magnetic ground state among collinear orders", "method": {"name": "r²SCAN", "program": "dft", "known_error": "On metals of V to Ni other than oxides and halides in our tests, it told rightly whether a magnet has a net moment or is an antiferromagnet in 82 of 96, made strong magnets' net moments 14% too large on average, and gave moments to 13 of 22 that have no magnetic order. Its competing phases and elements may have used one too. Put on one zero, their energies agreed within 0.13 meV per atom in nine of ten, but about one magnetic run in fifty ended in another state."}, "notes": ["The moments are spins alone, and a site's is that within a sphere whose radius is about 0.4 of its atom's shortest bond.", "A label such as Ni1 counts that element's sites, in the structure's order.", "Moments that are too large can reverse the polarisation's sign, as they do in iron.", "r²SCAN puts the magnetic metals Cr, Fe and Co too low in energy beside many of their compounds, so one that has been made can seem unstable, most of all where that element is among its competing phases.", "In our tests r²SCAN made most magnetic metals' net moments too large, a few by over half. A weak moment can be several times too large, and even a large one may not be real."], "caution": "Some of these results are doubtful; see the notes after them.", "values": {"magnetic_order": "ferromagnetic", "kind_of_order_is_decided_in_this_method": true, "net_moment_μB_per_formula_unit": 5.08, "magnetisation_T": 1.37, "site_moments_μB": {"Fe": 3.12, "Ni1": 0.77, "Ni2": 0.75}, "spin_polarisation_at_fermi_level_percent": -72, "list_of_orders": [{"order": "parallel spins", "energy_meV_per_magnetic_atom": 0}, {"order": "spins opposed in none of the Fe–Fe pairs at 3.51 Å and half at 4.30 Å", "energy_meV_per_magnetic_atom": 42}, {"order": "spins opposed in half of the Fe–Fe pairs at 3.51 Å and 1/4 at 4.30 Å", "energy_meV_per_magnetic_atom": 78}, {"order": "spins opposed in none of the Fe–Fe pairs at 3.51 Å and all at 4.30 Å", "energy_meV_per_magnetic_atom": 84}, {"order": "spins opposed in all of the Fe–Fe pairs at 3.51 Å and half at 4.30 Å", "energy_meV_per_magnetic_atom": 130}]}, "measured": ["Measured on Ni3Fe (phase not stated): ordered moment 2.97 μB (for Fe, ordered alloy, order about 0.9 assumed, neutron diffraction).", "Measured on FeNi3 (Pm-3m): ordered moment 3 μB (for Fe, ordered alloy, approximate value, neutron scattering).", "Measured on Ni3Fe (Pm-3m): saturation magnetisation 1.21 T (aged for maximum atomic ordering, approximate value).", "Measured on Ni3Fe (Cu3Au type, Pm-3m): saturation magnetisation 1.257 T (ordered, approximate).", "Measured on FeNi3 (Cu3Au (L1_2) type, ordered, Pm-3m): saturation magnetisation 1.265 T (298 K).", "Measured on Ni3Fe (Cu3Au type, Pm-3m): saturation moment per atom 1.2 μB (ordered, approximate).", "Measured on Ni3Fe (Cu3Au type, Pm-3m): saturation moment per atom 1.2 μB (0 K, ordered state)."], "structure": {"cell": {"a": 3.514, "c": 7.02}, "sites": [["Fe", "2a", 0, 0, 0], ["Ni", "2b", 0, 0, 0.5], ["Ni", "4d", 0, 0.5, 0.25]], "relaxed_in": "r²SCAN", "starting_structure": "a calculated one from the Materials Project"}, "ground_state": {"method": "r²SCAN", "program": "dft", "energy_above_hull_meV_per_atom": 32}, "notes_on_the_results": {"notes": ["By their coarse meshes of k-points, the list's energies can be several meV off.", "The polarisation is averaged over about 0.1 eV, and is negative since it favours the minority spin.", "The crystal lies 32 meV per atom above another structure of this formula, a measured one (COD 9013941) in space group Pm-3m.", "This is the lowest state found from ten collinear starts. The list's distances and energies, per Fe or Ni atom, are from rougher runs with fewer k-points, on the structure relaxed from parallel spins. With the two compared states relaxed and with the full k-points, the best other state of short period lies 81 meV per Fe or Ni atom higher. An order that turns over less often, as with two layers up and two down, lies closer to parallel spins, at +42 meV per Fe or Ni atom in the rougher runs, but isn't counted as the best other state. The list leaves out further states, from +109 up."]}}